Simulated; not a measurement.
{"formula": "(NH4)2PO3F", "space_group": "Pna2_1", "property": "relaxed structure and formation energy", "method": {"name": "r²SCAN+rVV10", "program": "dft", "known_error": "On molecular and organic crystals with hydrogen in our tests, none with a Hubbard U, it put 14 formation energies 0.1 eV per atom below their measured enthalpies, and made volumes 5% too small, on average. Its competing phases and elements may have used any of our builds. Put on one zero, their energies agreed within 0.13 meV per atom in nine of ten, but about one magnetic run in fifty ended in another state."}, "notes": ["The hull is built from a list of measured and predicted phases of these elements, in the same method. Most of those were relaxed by a learned potential and then loosely by DFT, which in a few left the potential's cell as it was.", "The formation energy leaves out zero-point energy, which matters with so much hydrogen, and in our tests those of compounds rich in N–H bonds lay 0.06 to 0.19 eV per atom below their measured enthalpies.", "The cohesive energy is relative to free atoms, and not to free molecules.", "A label such as N1 counts that element's sites, in the structure's order.", "In a crystal of molecules, the gap in r²SCAN+rVV10 was typically 35 to 45% narrower than by G₀W₀ in our tests."], "values": {"formation_energy_eV_per_atom": -1.194, "energy_above_hull_meV_per_atom": 0, "cohesive_energy_eV_per_atom": 3.94, "band_gap_eV": 5.34, "gap_is_direct": true, "least_direct_gap_eV": 5.34, "density_g_per_cm3": 1.69, "volume_Å3_per_atom": 8.79, "magnetic_order": "none", "dimensions_of_bonding": 0, "is_polar": true, "nearest_neighbours_Å": {"N–H": 1.02, "P–O": 1.5, "P–F": 1.61}, "neighbours": {"N1 and N2": "4 H at 1.02 to 1.04 Å", "H1, H2, H4, H7 and H8": "1 N at 1.03 to 1.04 Å, facing 1 O at 1.76 to 1.81 Å (N–H···O 166 to 177°)", "H3": "1 N at 1.02 Å, facing 1 O at 2.09 Å (N–H···O 128°)", "H5 and H6": "1 N at 1.04 Å, facing 1 O at 1.71 to 1.74 Å (N–H···O 172 to 173°)", "P": "3 O (1 at 1.50 and 2 at 1.52 Å) and 1 F at 1.61 Å", "O1, O2 and O3": "1 P at 1.50 to 1.52 Å", "F": "1 P at 1.61 Å"}, "lowest_mixture_of_other_formulas": [{"formula": "(NH4)4P4O12", "space_group": "Cmce", "share_of_atoms": 0.6, "formation_energy_eV_per_atom": -1.334, "structure_is_from": "the Materials Project"}, {"formula": "NH4F", "space_group": "P-43m", "share_of_atoms": 0.4, "formation_energy_eV_per_atom": -0.962, "structure_is_from": "our own calculations"}], "energy_above_that_mixture_meV_per_atom": -9}, "measured": ["Measured at 280 K: a = 7.934 Å, b = 11.338 Å and c = 6.028 Å (Pan et al., Journal of the American Chemical Society, 2020; COD 4134471). The relaxed volume is 2.7% smaller. In the measured cell, the relaxed fractional coordinates put every atom but H within 0.06 Å of its measured place, and every H within 0.31 Å. A measured place of H is often rough, above all where it was found with X-rays, which hardly see H and put it too near the atom that it is bonded to.", "Measured: volume 9.04 Å³/atom (280 K, diffraction).", "Measured: volume 9.07 Å³/atom (293 K, diffraction).", "Measured: volume 9.03 Å³/atom (252 K, diffraction)."], "structure": {"cell": {"a": 7.865, "b": 11.289, "c": 5.943}, "sites": [["N", "4a", 0.0908, 0.1884, 0], ["N", "4a", 0.1403, 0.5395, 0.0041], ["H", "4a", 0.0303, 0.8245, 0.563], ["H", "4a", 0.0098, 0.5291, 0.0188], ["H", "4a", 0.0905, 0.2175, 0.8373], ["H", "4a", 0.1589, 0.1098, 1.0085], ["H", "4a", 0.1557, 0.2498, 0.0981], ["H", "4a", 0.1726, 0.6255, 0.0519], ["H", "4a", 0.1766, 0.5232, 0.8391], ["H", "4a", 0.2009, 0.4774, 0.1043], ["P", "4a", 0.1883, 0.8736, 0.9859], ["O", "4a", 0.2012, 0.7704, 0.1436], ["O", "4a", 0.2144, 0.4842, 0.5569], ["O", "4a", 0.2143, 0.8464, 0.7378], ["F", "4a", 0.0065, 0.0844, 0.498]], "relaxed_in": "r²SCAN+rVV10", "before_relaxation": {"source": "a measured one from the Crystallography Open Database", "space_group": "Pna2_1", "cell": {"a": 7.934, "b": 11.338, "c": 6.028}, "sites": [["N", "4a", 0.0901, 0.1916, 0], ["N", "4a", 0.1417, 0.5394, 0.007], ["H", "4a", 0.006, 0.816, 0.5525], ["H", "4a", 0.032, 0.53, 0.0195], ["H", "4a", 0.087, 0.23, 0.8815], ["H", "4a", 0.139, 0.1275, 0.9845], ["H", "4a", 0.148, 0.234, 0.0935], ["H", "4a", 0.168, 0.6093, 0.0405], ["H", "4a", 0.169, 0.52, 0.8755], ["H", "4a", 0.188, 0.491, 0.0995], ["P", "4a", 0.1896, 0.8738, 0.9901], ["O", "4a", 0.196, 0.7724, 0.1476], ["O", "4a", 0.2138, 0.4824, 0.562], ["O", "4a", 0.2181, 0.8444, 0.7494], ["F", "4a", 0.0007, 0.0828, 0.4981]]}}, "notes_on_the_results": {"notes": ["DFT reaches this structure both by itself and after a learned potential has taken the relaxation's first steps. No distortion of lower symmetry was looked for, except any that an order of spins or orbitals brings, so the crystal may be unstable against one.", "The strongest bonds, judged by their lengths, form separate NH₄ and PO₃F groups, and the shortest contact between those is H–O at 1.71 Å. Between atoms other than H it is N–O at 2.74 Å.", "The formation energy is relative to N₂ molecules, H₂ molecules, black P (measured enthalpies usually start from red P or else from white P, which lies higher), O₂ molecules and F₂ molecules.", "The NH₄F in the mixture lies 11 meV per atom below a measured form, which is in space group P6_3mc (COD 2107259).", "Another structure of this formula, a measured one (COD 4134475) in space group P2_1/c, lies 1 meV per atom below the crystal, which counts as a tie, and its volume is about 3% smaller.", "The relaxed crystal is itself among the listed phases, one from the Materials Project, and the Materials Project or the COD lists a sample in its space group.", "No moments survive from a start with parallel spins.", "The band gap is direct, at Γ."]}, "run_times": {"relaxation_and_ground_state": ["The learned potential PET-MAD, first guess at the structure, which DFT may not use (60 atoms): 51 s on 4 vCPUs (AMD EPYC).", "r²SCAN+rVV10 single point, 2 runs (60 atoms, 16 k-points, spin-polarised): 15 s each on 16 vCPUs (AMD EPYC).", "r²SCAN+rVV10 relaxation, 4 runs (60 atoms): from 12 s (12 k-points, 5 steps) to 28 s (16 k-points, 10 steps) on 16 vCPUs, summing to 79 s.", "r²SCAN+rVV10 single point with band energies, 3 runs (60 atoms, 16 k-points): from 5 s (bands at 6 k-points) to 52 s (bands at 58 k-points) on 16 vCPUs, summing to 76 s.", "Together these used 53 vCPU-minutes."]}}